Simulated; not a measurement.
{"formula": "SrCaLa2", "space_group": "P4mm", "property": "relaxed structure and formation energy", "method": {"name": "r²SCAN", "program": "dft", "known_error": "On alloys and other crystals with few anions or none in our tests, it missed measured formation enthalpies by 0.05 eV per atom and volumes by 1.5% on average. Its competing phases and elements may have used any of our builds. Put on one zero, their energies agreed within 0.13 meV per atom in nine of ten, but about one magnetic run in fifty ended in another state."}, "notes": ["A learned potential took the relaxation's first steps, and DFT finished it. No distortion of lower symmetry was looked for, except any that an order of spins or orbitals brings, so the crystal may be unstable against one.", "The hull is built from a list of measured and predicted phases of these elements, in the same method. Most of those were relaxed by a learned potential and then loosely by DFT, which in a few left the potential's cell as it was.", "The states at the Fermi level are averaged over about 0.1 eV.", "A label such as La1 counts that element's sites, in the structure's order.", "Our list of phases has no other structure of this formula, so none was compared.", "r²SCAN can give a metal moments that are too large, or that the real one lacks, and can choose the wrong order."], "caution": "Some of these results are doubtful; see the notes after them.", "structure": {"cell": {"a": 3.887, "c": 11.481}, "sites": [["Sr", "1a", 0, 0, 0], ["Ca", "1b", 0.5, 0.5, 0.2742], ["La", "1a", 0, 0, 0.5153], ["La", "1b", 0.5, 0.5, 0.7271]], "relaxed_in": "r²SCAN", "before_relaxation": {"source": "a calculated one from the Alexandria database", "space_group": "P4mm", "cell": {"a": 3.871, "c": 11.253}, "sites": [["Sr", "1a", 0, 0, 0], ["Ca", "1b", 0.5, 0.5, 0.2739], ["La", "1a", 0, 0, 0.5194], ["La", "1b", 0.5, 0.5, 0.732]]}}, "values": {"formation_energy_eV_per_atom": 0.046, "energy_above_hull_meV_per_atom": 50, "cohesive_energy_eV_per_atom": 2.89, "band_gap_eV": 0.0, "states_at_fermi_level_per_eV_per_atom": 1.11, "unenhanced_sommerfeld_coefficient_mJ_per_K2_per_mol_of_atoms": 2.61, "density_g_per_cm3": 3.88, "volume_Å3_per_atom": 43.38, "magnetic_order": "antiferromagnetic", "kind_of_order_is_decided_in_this_method": true, "net_moment_μB_per_formula_unit": 0.0, "dimensions_of_bonding": 3, "is_polar": true, "nearest_neighbours_Å": {"La–La": 3.67, "Ca–Ca": 3.89, "Sr–Sr": 3.89}, "neighbours": {"Sr": "4 Sr at 3.89 Å, 4 La at 4.17 Å and 4 Ca at 4.18 Å [cuboctahedron]", "Ca": "4 Ca at 3.89 Å, 4 La at 3.90 Å and 4 Sr at 4.18 Å [cuboctahedron]", "La1": "8 La (4 at 3.67 and 4 at 3.89 Å) and 4 Ca at 3.90 Å [cuboctahedron]", "La2": "8 La (4 at 3.67 and 4 at 3.89 Å) and 4 Sr at 4.17 Å [cuboctahedron]"}, "energy_above_that_mixture_meV_per_atom": 50}, "notes_on_the_results": {"notes": ["The formation energy is relative to fcc Sr (ferromagnetic in r²SCAN, unlike the real metal; the moments lower that metal by about 8 meV per Sr atom), fcc Ca and double hcp La.", "Relaxing the crystal in its magnetic order failed or led to another order, so its structure is not its own minimum."]}, "run_times": {"relaxation_and_ground_state": ["The learned potential PET-MAD, first guess at the structure, which DFT may not use (4 atoms): 11 s on 4 vCPUs (Intel Xeon).", "r²SCAN single point, 11 runs: from 9 s (4 atoms, 243 k-points, light settings) to 80 s (8 atoms, 128 k-points, spin-polarised, light settings) on 4 vCPUs (AMD EPYC), summing to 6.5 min.", "r²SCAN relaxation, 2 runs (4 atoms, 256 k-points): 26 s (6 steps) and 71 s (spin-polarised, 10 steps) on 4 vCPUs (AMD EPYC).", "r²SCAN relaxation, 3 runs: from 19 s (4 atoms, 1,152 k-points, 5 steps) to 1.7 min (4 atoms, 1,152 k-points, spin-polarised, 6 steps) on 16 vCPUs (AMD EPYC), summing to 2.7 min.", "r²SCAN relaxation, 3 runs (7 steps): from 74 s (4 atoms, 256 k-points) to 6.3 min (8 atoms, 120 k-points, spin-polarised) on 16 vCPUs (AMD EPYC), summing to 11 min.", "r²SCAN single point (8 atoms, 270 k-points, spin-polarised): 2.1 min on 16 vCPUs (AMD EPYC).", "r²SCAN single point with band energies (8 atoms, 270 k-points, bands at 120 k-points, spin-polarised): 54 s on 16 vCPUs (AMD EPYC).", "Together these used 4.9 vCPU-hours."]}}